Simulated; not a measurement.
{"formula": "C15H17NO2", "space_group": "P-1", "property": "relaxed structure and formation energy", "method": {"name": "r²SCAN+rVV10", "program": "dft", "known_error": "On molecular and organic crystals with hydrogen in our tests, none with a Hubbard U, it put 14 formation energies 0.1 eV per atom below their measured enthalpies, and made volumes 5% too small, on average. Its competing phases and elements may have used any of our builds. Put on one zero, their energies agreed within 0.13 meV per atom in nine of ten, but about one magnetic run in fifty ended in another state."}, "notes": ["The hull is built from a list of measured and predicted phases of these elements, in the same method. Most of those were relaxed by a learned potential and then loosely by DFT, which in a few left the potential's cell as it was.", "The formation energy leaves out zero-point energy, which matters with so much hydrogen.", "The cohesive energy is relative to free atoms, and not to free molecules.", "An organic compound can lie far above the hull and still keep, since its bonds change only over high barriers.", "The groups are judged by their atoms' distances, and leave out bonds to metals.", "A label such as C1 counts that element's sites, in the structure's order.", "The formation energy is relative to graphite, H₂ molecules, O₂ molecules and N₂ molecules.", "Our list of phases has no other structure of this formula, so none was compared.", "In a crystal of molecules, the gap in r²SCAN+rVV10 was typically 35 to 45% narrower than by G₀W₀ in our tests."], "structure": {"cell": {"a": 7.172, "b": 7.13, "c": 13.165, "alpha": 92.18, "beta": 90.79, "gamma": 117.46}, "sites": [["C", "2i", 0.0529, 0.2329, 0.4127], ["C", "2i", 0.0999, 0.4875, 0.639], ["C", "2i", 0.1634, 0.83, 0.5723], ["C", "2i", 0.1808, 0.4254, 0.3757], ["C", "2i", 0.1841, 0.3394, 0.6674], ["C", "2i", 0.2161, 0.8776, 0.8816], ["C", "2i", 0.2207, 0.9982, 0.0648], ["C", "2i", 0.2244, 0.8501, 0.9935], ["C", "2i", 0.2295, 0.9718, 0.1687], ["C", "2i", 0.2331, 0.6795, 0.6007], ["C", "2i", 0.2386, 0.6753, 0.0296], ["C", "2i", 0.2418, 0.7959, 0.2039], ["C", "2i", 0.2463, 0.6478, 0.133], ["C", "2i", 0.2596, 0.7718, 0.316], ["C", "2i", 0.301, 0.4009, 0.7712], ["H", "2i", 0.0603, 0.1765, 0.6668], ["H", "2i", 0.1382, 0.9732, 0.8644], ["H", "2i", 0.1216, 0.134, 0.4373], ["H", "2i", 0.1925, 0.382, 0.8319], ["H", "2i", 0.2094, 0.1352, 0.0384], ["H", "2i", 0.1339, 0.725, 0.8394], ["H", "2i", 0.2257, 0.0882, 0.2233], ["H", "2i", 0.2402, 0.8934, 0.36], ["H", "2i", 0.2419, 0.5583, 0.9756], ["H", "2i", 0.2553, 0.5094, 0.159], ["H", "2i", 0.2907, 0.3421, 0.6084], ["H", "2i", 0.3476, 0.4794, 0.3681], ["H", "2i", 0.375, -0.0431, 0.8528], ["H", "2i", 0.3739, 0.2994, 0.7859], ["H", "2i", 0.4156, 0.7921, 0.3378], ["H", "2i", 0.4234, 0.5654, 0.7745], ["H", "2i", 0.503, 0.8479, 0.5443], ["O", "2i", 0.2901, 0.0028, 0.5351], ["O", "2i", 0.4352, 0.7247, 0.5871], ["N", "2i", 0.1084, 0.563, 0.3501]], "relaxed_in": "r²SCAN+rVV10", "before_relaxation": {"source": "a measured one from the Crystallography Open Database", "space_group": "P-1", "cell": {"a": 7.277, "b": 7.347, "c": 13.294, "alpha": 91.39, "beta": 90.82, "gamma": 117.26}, "sites": [["C", "2i", 0.0461, 0.2283, 0.4117], ["C", "2i", 0.1041, 0.4975, 0.6375], ["C", "2i", 0.1675, 0.8336, 0.5734], ["C", "2i", 0.1719, 0.416, 0.3764], ["C", "2i", 0.1868, 0.3518, 0.6662], ["C", "2i", 0.2212, 0.8867, 0.8882], ["C", "2i", 0.2267, 0.9931, 0.0709], ["C", "2i", 0.2278, 0.8529, 0.9995], ["C", "2i", 0.2325, 0.9614, 0.1733], ["C", "2i", 0.2342, 0.6843, 0.6005], ["C", "2i", 0.2359, 0.6795, 0.034], ["C", "2i", 0.2391, 0.787, 0.2072], ["C", "2i", 0.2411, 0.6468, 0.136], ["C", "2i", 0.2537, 0.7568, 0.3184], ["C", "2i", 0.3007, 0.4086, 0.7684], ["H", "2i", 0.073, 0.2145, 0.668], ["H", "2i", 0.0971, 0.8958, 0.8712], ["H", "2i", 0.1003, 0.139, 0.4263], ["H", "2i", 0.2077, 0.4063, 0.8195], ["H", "2i", 0.222, 0.1108, 0.0499], ["H", "2i", 0.223, 0.7741, 0.8508], ["H", "2i", 0.2319, 0.058, 0.2196], ["H", "2i", 0.2324, 0.8605, 0.3557], ["H", "2i", 0.2378, 0.5835, 0.9877], ["H", "2i", 0.246, 0.5292, 0.157], ["H", "2i", 0.2806, 0.3512, 0.6153], ["H", "2i", 0.3113, 0.4526, 0.3691], ["H", "2i", 0.3394, 0.0117, 0.8719], ["H", "2i", 0.3507, 0.3117, 0.7834], ["H", "2i", 0.3921, 0.777, 0.3352], ["H", "2i", 0.4152, 0.5434, 0.7667], ["H", "2i", 0.492, 0.8427, 0.5385], ["O", "2i", 0.2924, 0.0027, 0.5377], ["O", "2i", 0.4359, 0.7292, 0.5875], ["N", "2i", 0.1024, 0.5522, 0.3512]]}}, "values": {"formation_energy_eV_per_atom": -0.172, "energy_above_hull_meV_per_atom": 147, "cohesive_energy_eV_per_atom": 4.91, "band_gap_eV": 3.46, "gap_is_direct": true, "least_direct_gap_eV": 3.46, "density_g_per_cm3": 1.35, "volume_Å3_per_atom": 8.52, "magnetic_order": "none", "covalent_groups_of_non_metals_per_formula_unit": {"C15H17NO2": 1}, "dimensions_of_bonding": 0, "is_polar": false, "nearest_neighbours_Å": {"H–O": 0.99, "C–H": 1.08, "C–O": 1.27, "C–N": 1.35, "C–C": 1.37}, "neighbours": {"C1, C7, C9, C11 and C13": "1 H at 1.08 to 1.09 Å and 2 C at 1.37 to 1.42 Å (C–C–C 121°)", "C2": "1 N at 1.38 Å and 2 C at 1.38 and 1.49 Å", "C3 and C10": "1 O at 1.27 to 1.35 Å and 2 C at 1.38 to 1.44 Å", "C4": "1 H at 1.08 Å, 1 N at 1.35 Å and 1 C at 1.37 Å (N–C–C 122°)", "C5": "2 H at 1.09 Å (106° apart) and 2 C at 1.49 and 1.53 Å (C–C–C 112°)", "C6 and C15": "3 H at 1.09 Å and 1 C at 1.50 to 1.53 Å", "C8 and C12": "3 C at 1.39 to 1.50 Å", "C14": "2 H at 1.09 Å (106° apart), 1 N at 1.47 Å and 1 C at 1.50 Å (N–C–C 114°)", "H1, H2, H3, H4, H5, H6, H7, H8, H9, H10, H11, H12, H13, H14, H15 and H16": "1 C at 1.08 to 1.09 Å", "H17": "1 O at 0.99 Å, facing 1 O at 1.76 Å (O–H···O 148°)", "O1": "1 C at 1.27 Å", "O2": "1 H at 0.99 Å and 1 C at 1.35 Å", "N": "3 C (1 at 1.35, 1 at 1.38 and 1 at 1.47 Å)"}, "lowest_mixture_of_other_formulas": [{"formula": "CH4", "space_group": "I-43m", "share_of_atoms": 0.357, "formation_energy_eV_per_atom": -0.258, "structure_is_from": "the Materials Project"}, {"formula": "C", "share_of_atoms": 0.357}, {"formula": "NH3·H2O", "space_group": "Pbca", "share_of_atoms": 0.2, "formation_energy_eV_per_atom": -0.675}, {"formula": "H2O", "space_group": "R-3", "share_of_atoms": 0.086, "formation_energy_eV_per_atom": -1.067, "structure_is_from": "the Materials Project"}], "energy_above_that_mixture_meV_per_atom": 147}, "measured": ["Measured at 190 K: a = 7.277 Å, b = 7.347 Å, c = 13.294 Å, α = 91.39°, β = 90.82° and γ = 117.26° (Burgess et al., Acta Crystallographica C, 1998; COD 2008003). The relaxed volume is 5.5% smaller. In the measured cell, the relaxed fractional coordinates put every atom but H within 0.11 Å of its measured place, and every H within 0.63 Å. A measured place of H is often rough, above all where it was found with X-rays, which hardly see H and put it too near the atom that it is bonded to."], "notes_on_the_results": {"notes": ["DFT reaches this structure both by itself and after a learned potential has taken the relaxation's first steps. No distortion of lower symmetry was looked for, except any that an order of spins or orbitals brings, so the crystal may be unstable against one.", "Its volume ends 6% smaller than in the measured structure from which it began. The calculation leaves out thermal and zero-point expansion.", "The strongest bonds, judged by their lengths, form separate C₁₅H₁₇O₂N groups, and the shortest contact between those is H–O at 1.76 Å. Between atoms other than H it is O–O at 2.65 Å.", "No moments survive from a start with parallel spins.", "The band gap is direct, at the zone-boundary point k = (0.5, 0, 0). The valence bands are as high at the zone-boundary point k = (0.5, 0, −0.5), to within 0.01 eV. Here k is in the reciprocal axes of the conventional cell."]}, "run_times": {"relaxation_and_ground_state": ["The learned potential PET-MAD, first guess at the structure, which DFT may not use (70 atoms): 44 s on 4 vCPUs (AMD EPYC).", "r²SCAN+rVV10 single point, 2 runs (70 atoms, 18 k-points, spin-polarised): 8 to 12 s each on 16 vCPUs (AMD EPYC).", "r²SCAN+rVV10 relaxation, 3 runs (70 atoms): from 24 s (12 k-points, 17 steps) to 54 s (80 k-points, 2 steps) on 16 vCPUs, summing to 1.8 min.", "r²SCAN+rVV10 single point with band energies, 2 runs (70 atoms, 18 k-points): 14 s (bands at 30 k-points) and 21 s (bands at 90 k-points) on 16 vCPUs (AMD EPYC).", "Together these used 46 vCPU-minutes."]}}